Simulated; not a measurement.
{"formula": "Ba2MgAu3Sn4", "space_group": "P-4m2", "property": "Mössbauer parameters", "of": {"nucleus": "197Au"}, "method": {"name": "r²SCAN", "program": "dft", "known_error": "Those of linear gold(I) were 11 to 38% too small, and those of square-planar gold(III) up to 1.9 mm/s off, most of all where the measured one is near zero."}, "notes": ["Spin–orbit coupling is left out, which can move the gradients at and beside Au and Sn. In our tests it moved some heavy elements' by next to nothing, and Bi's in Bi₂Se₃ by over half.", "The line was fitted to shifts from −1.47 to +2.45 mm/s, so one outside that range may be further off."], "caution": "Some of these results are doubtful; see the notes after them.", "structure": {"cell": {"a": 4.764, "c": 11.777}, "sites": [["Ba", "2g", 0, 0.5, 0.2516], ["Mg", "1a", 0, 0, 0], ["Au", "1b", 0.5, 0.5, 0], ["Au", "2g", 0, 0.5, 0.6303], ["Sn", "1c", 0.5, 0.5, 0.5], ["Sn", "1d", 0, 0, 0.5], ["Sn", "2g", 0, 0.5, 0.864]], "relaxed_in": "r²SCAN", "starting_structure": "a calculated one from the Alexandria database"}, "values": {"sites": {"Au1": {"isomer_shift_mm_per_s": null, "quadrupole_splitting_mm_per_s": -0.5, "Vzz_1e21_V_per_m2": -4.69, "asymmetry": 0, "Vzz_axis": "along c"}, "Au2": {"isomer_shift_mm_per_s": null, "quadrupole_splitting_mm_per_s": -0.76, "Vzz_1e21_V_per_m2": -7.17, "asymmetry": 0.05, "Vzz_axis": "along c (towards a neighbouring Sn)"}}}, "ground_state": {"method": "r²SCAN", "program": "dft", "energy_above_hull_meV_per_atom": 28, "magnetic_order": "none"}, "notes_on_the_results": {"notes": ["The parameters are for atoms at rest. Velocities are for the γ ray of 77.3 keV. The splitting has the sign of eQVzz, for the ground level's tabulated quadrupole moment Q of +547 mb (Stone, IAEA, INDC(NDS)-0833, 2021). A site's number counts its element's sites in the structure's order.", "At Au1 the isomer shift comes out as +2.13 mm/s.", "At Au2 the isomer shift comes out as +3.36 mm/s.", "At Au2, a coarser mesh of k-points changes the quadrupole splitting by 0.05 mm/s.", "By Löwdin's projections in the DFT code, Au1's d orbitals hold 9.69 electrons, and dxy + dx²−y² − (dxz + dyz)/2 − dz² is +0.02, with z along the axis of Vzz; Au2's d orbitals hold 9.62 electrons, and dxy + dx²−y² − (dxz + dyz)/2 − dz² is −0.01, with z along the axis of Vzz. These counts move charge from anions to cations, so they compare only between sites with like neighbours, and to about 0.03 electron. A positive imbalance makes Vzz more positive, but uneven p orbitals, which aren't counted, often outweigh it.", "The isomer shift is against a source in Pt, from the density at the nucleus by a straight line that is fitted to the measured shifts of 12 sites. It misses those by nearly a fifth of their range, so the shift isn't given as a value."]}, "run_times": {"this_property": ["r²SCAN single point with electric field gradients (10 atoms, 1,440 k-points): 3.2 min on 4 vCPUs (Intel Xeon).", "r²SCAN single point with electric field gradients on a coarser k-mesh as a check (10 atoms, 726 k-points): 39 s on 4 vCPUs (Intel Xeon).", "r²SCAN single point (10 atoms, 384 k-points): 44 s on 4 vCPUs (AMD EPYC).", "Together these used 18 vCPU-minutes."]}}